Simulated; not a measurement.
{"title": "Electromigration: the electrons' wind on dissolved Si as it jumps into a vacancy of Ru", "method": "Plane-wave PAW DFT, at 570 eV with a Fermi–Dirac smearing of 0.1 eV and no spin–orbit coupling, in a cell of 72 sites at the cold lattice. r²SCAN relaxed this named jump's ends, from shaken starts, and its path, by a nudged elastic band of five images, and searched its start and top for lower electronic states. Other routes through the crystal weren't searched here. On a spline through that band, and with no further relaxation, 9 images (half of them by symmetry) gave self-consistent Hamiltonians on 6×6×6 k-points, which the program projected on s, p and d orbitals on 2×2×2. The highest energy is that of a parabola through the top three. The wind is from our own script, and not from that program. It sets each Hamiltonian into the infinite crystal, solves for the scattered waves at the Fermi level (broadened by 0.06 eV) to all orders, fills them as a current would with one relaxation time for all, and sums their work on the atom and its yielding neighbours. Between images it interpolates the Hamiltonians by a cubic, and takes more points of that wherever the force peaks. PBEsol, RPBE and LAK take the same path, scaled to each one's own volume of the crystal, and start from the same spin state. This is a jump in the bulk, whereas atoms in a thin line mostly move along its boundaries and faces. LAK's energies aren't given.", "our tests": "From cells of 64 sites to ones of 108 or 125, r²SCAN's K changed by 1 to 11% for the own atoms of Al, Cu and Mo, by 9 µΩ·cm (over half of a value near zero) for Rh's, and by 40% for Ni in NiAl. From about 100 sites to twice as many, it changed by 7% for that jump and by 4% for one of Al in CuAl2. Twice as many images changed it by 2% or less for Mn in Cu and Nb in Al3Nb, by 3 and 12 µΩ·cm (17% and nearly all, of values near zero) for Ir in IrAl and Rh in RhSi, and by 6 to 48% for Co in Cu, Rh, Ir, W and Co2Si, whose electronic state seems to switch on the way. A band of 11 images changed it by at most 5% in five crooked jumps, and twice the broadening raised Mo's by 11%. On unrelaxed jumps in PBEsol, a rough second route through the program's own linear response gave the force at the top within about 15% in Cu and Al and 35% in Mo. The single relaxation time is untested, and matters most where electrons and holes nearly cancel.", "lab check": "This method missed its lab check. Against 14 firmly measured effective charges times resistivities, nearly all in noble or simple metals, the main method had the wrong sign in 1 (sodium, whose cold cell distorted), and erred by a factor of 1.7 on average, with a wrong sign counted as tenfold. Against 14 less certain ones it had the wrong sign in 4, and the factor was 3.3. In transition metals its sign was wrong in 3 of 4. Most measurements include the direct force, and laboratories differ severalfold. We found none for Ru, Mo, Rh, Ir, W or a compound.", "host": {"formula": "Ru", "structure": "hcp", "space group": "P6_3/mmc (194)", "a, b and c in r²SCAN, Å": [2.705, 2.705, 4.264]}, "jump": {"sites": "from the Ru site to another", "length, Å": 2.7, "in units of a, b and c": [1.0, 1.0, 0.0], "its path, in r²SCAN": "With its copies this jump leads only within layers."}, "result": {"about": "K is the current's work over the whole jump, divided by the jump's length, the charge e and the current density. It's negative where the atom is pushed along the electrons' flow, towards the anode, and K over the metal's resistivity is the wind's part of this jump's effective charge Z*. The field's direct force isn't in it. An element's measured Z* combines all the jumps that carry it through the crystal, and a solute's also has the flow of vacancies around it.", "the wind's coefficient K, in µΩ·cm, for a current along the jump": {"r²SCAN": 98, "PBEsol": 96, "RPBE": 99, "LAK": 100}, "K with the Fermi level 0.05 eV lower and higher, in r²SCAN": [99, 97], "direction": "As calculated, with the current along the jump, the wind pushes it against the electrons' flow in each method, and their range is 4% of their mean. K's real sign may be the opposite, since this method often had the wrong sign against the few, uncertain measurements in transition metals.", "the size of its mean force at 10 MA/cm², in r²SCAN, eV/µm": 0.098, "the highest energy over the start, with no current, eV": {"r²SCAN": 0.55, "PBEsol": 0.59, "RPBE": 0.49}, "rates": {"about": "The common logarithm of (kT/h) exp(−E/kT), per second, for this jump once the vacancy is there, with the highest energy as E. The prefactor is assumed, so it may be a power of ten or two off. In our tests, larger cells changed such barriers by up to 7%, or by up to about 2.5 powers of ten at 105 °C.", "105 °C": {"r²SCAN": 5.6, "PBEsol": 5.0, "RPBE": 6.4}, "400 °C": {"r²SCAN": 9.0, "PBEsol": 8.7, "RPBE": 9.5}}}, "along the path, in r²SCAN": {"the atom's progress along the jump at each image, Å": [-0.02, 0.31, 0.65, 1.0, 1.35, 1.71, 2.05, 2.39, 2.73], "energy at each image, eV": [0.0, 0.14, 0.37, 0.51, 0.55, 0.51, 0.37, 0.14, 0.0], "K in each stretch between images, µΩ·cm": [210, 119, 43, 20, 20, 43, 119, 210], "its nearest atoms in r²SCAN, Å": {"at the start": ["3 Ru at 2.63", "3 Ru at 2.64", "2 Ru at 2.66", "1 Ru at 2.72", "1 Ru at 2.73", "1 Ru at 2.76"], "at the top": ["1 Ru at 2.30", "2 Ru at 2.38", "1 Ru at 2.51"]}, "the whole defect's resistivity, µΩ·cm per at.%": {"by our script, with Ziman's formula, along the jump": {"at the start": 11.1, "at the middle image": 11.0}, "at the start, as a mean over directions": {"by that formula": 12.0, "by the program's own solver, in r²SCAN": 11.8}}}, "series": ["The electrons' wind on dissolved Si in conductors for wiring", "The electrons' wind on atoms that jump 2.70 Å into a vacancy of Ru"], "structures, in r²SCAN": {"crystal": {"primitive vectors, Å": [[2.7045, 0.0, 0.0], [-1.3523, 2.3422, 0.0], [0.0, 0.0, 4.2635]], "atoms, Å": ["Ru 0 1.5615 1.0659", "Ru 1.3523 0.7807 3.1976"], "supercell, in primitive vectors": [[2, 4, 0], [-4, -2, 0], [0, 0, 3]]}, "the jump's two sites, Å": [[0.0, 1.5615, 1.0659], [1.3523, 3.9036, 1.0659]], "the atom and its nearest at the start, from its first site": ["Si -0.043 0.003 0", "Ru -1.346 -0.788 -2.141", "Ru -1.347 -0.788 2.141", "Ru 1.338 -0.751 2.114", "Ru 1.338 -0.752 -2.114", "Ru 0.027 1.569 2.128", "Ru 0.027 1.569 -2.127", "Ru -2.704 0.013 0.001", "Ru -1.342 2.329 0", "Ru -1.357 -2.384 0", "Ru 1.338 -2.349 0", "Ru 2.713 0.022 0", "Ru -2.713 1.558 -2.135", "Ru -2.713 1.559 2.135", "Ru -0.002 -3.121 2.13", "Ru -0.002 -3.122 -2.131", "Ru 2.677 1.586 2.124", "Ru 2.678 1.584 -2.125", "Ru -0.001 0.007 4.248", "Ru -0.001 0.007 -4.248"], "the atom and its nearest at the top, from its first site": ["Si 0.821 1.102 0", "Ru 2.806 -0.059 0", "Ru -0.003 1.563 2.183", "Ru -0.002 1.563 -2.183", "Ru -1.358 2.347 -0.001", "Ru 2.672 1.577 2.112", "Ru 2.672 1.576 -2.112", "Ru 1.322 -0.76 2.11", "Ru 1.323 -0.761 -2.112", "Ru 4.075 2.351 0", "Ru 1.355 -2.361 0", "Ru 1.37 3.884 2.129", "Ru 1.371 3.885 -2.129", "Ru -1.328 -0.789 -2.129", "Ru -1.329 -0.789 2.129", "Ru 0.024 4.67 -0.001", "Ru -2.681 -0.012 0", "Ru 2.734 4.702 0", "Ru -1.352 -2.376 0"]}, "run_times": ["r²SCAN relaxation of the perfect crystal (2 atoms): 9 s on 8 vCPUs (AMD EPYC).", "r²SCAN relaxations and nudged elastic band in the DFT code (71 atoms): 6,726 s on 16 vCPUs (Intel Xeon 6975P-C).", "r²SCAN single points along a jump, with their models in local orbitals, in the DFT code (71 atoms): 3,989 s on 16 vCPUs (Intel Xeon 6975P-C).", "PBEsol stresses of the perfect crystal, for its volume, in the DFT code (2 atoms): 14 s on 8 vCPUs (AMD EPYC).", "PBEsol single points along a jump, with their models in local orbitals, in the DFT code (71 atoms): 3,575 s on 16 vCPUs (Intel Xeon).", "RPBE stresses of the perfect crystal, for its volume, in the DFT code (2 atoms): 15 s on 8 vCPUs (AMD EPYC).", "RPBE single points along a jump, with their models in local orbitals, in the DFT code (71 atoms): 3,415 s on 16 vCPUs (AMD EPYC 9755).", "LAK stresses of the perfect crystal, for its volume, in the DFT code (2 atoms): 19 s on 8 vCPUs (AMD EPYC).", "LAK single points along a jump, with their models in local orbitals, in the DFT code (71 atoms): 2,841 s on 16 vCPUs (Intel Xeon 6975P-C).", "r²SCAN residual resistivity in the DFT code (71 atoms): 514 s on 16 vCPUs (Intel Xeon)."]}